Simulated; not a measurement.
{"formula": "Ca6PdBi2", "space_group": "P-62m", "property": "relaxed structure and formation energy", "method": {"name": "r²SCAN+rVV10", "program": "our DFT code", "known_error": "On compounds with a large volume per atom in our tests, it missed measured formation enthalpies by 0.06 eV per atom and volumes by 1.7% on average. Its competing phases and elements may have used any of our builds. Put on one zero, their energies agreed within 0.13 meV per atom in nine of ten, but about one magnetic run in fifty ended in another state."}, "notes": ["A learned potential took the relaxation's first steps, and DFT finished it. No distortion of lower symmetry was looked for, except any that an order of spins or orbitals brings, so the crystal may be unstable against one.", "The hull is built from a list of measured and predicted phases of these elements, in the same method. Most of those were relaxed by a learned potential and then loosely by DFT, which in a few left the potential's cell as it was.", "In our tests the cohesive energies of 22 transition metals missed by 0.4 eV per atom on average, and a compound carries its elements' errors in proportion.", "Without spin–orbit coupling, which lowers free atoms of Tl, Pb, Bi and Po, the cohesive energy is too high.", "The states at the Fermi level are averaged over about 0.1 eV.", "A label such as Ca1 counts that element's sites, in the structure's order.", "The formation energy is relative to fcc Ca, fcc Pd (ferromagnetic in r²SCAN+rVV10, unlike the real metal; the moments lower that metal by about 10 meV per Pd atom) and rhombohedral Bi.", "Our list of phases has no other structure of this formula, so none was compared."], "caution": "Some of these results are doubtful; see the notes after them.", "structure": {"cell": {"a": 8.398, "c": 4.525}, "sites": [["Ca", "3f", 0.4061, 0, 0], ["Ca", "3g", 0.757, 0, 0.5], ["Pd", "1a", 0, 0, 0], ["Bi", "2d", "1/3", "2/3", 0.5]], "relaxed_in": "r²SCAN+rVV10", "before_relaxation": {"source": "a calculated one from the Alexandria database", "space_group": "P-62m", "cell": {"a": 8.499, "c": 4.547}, "sites": [["Ca", "3f", 0.4041, 0, 0], ["Ca", "3g", 0.7572, 0, 0.5], ["Pd", "1a", 0, 0, 0], ["Bi", "2d", "1/3", "2/3", 0.5]]}}, "values": {"formation_energy_eV_per_atom": -0.748, "energy_above_hull_meV_per_atom": 52, "cohesive_energy_eV_per_atom": 3.28, "band_gap_eV": 0.0, "states_at_fermi_level_per_eV_per_atom": 0.45, "unenhanced_sommerfeld_coefficient_mJ_per_K2_per_mol_of_atoms": 1.06, "density_g_per_cm3": 4.59, "volume_Å3_per_atom": 30.71, "magnetic_order": "ferromagnetic", "kind_of_order_is_decided_in_this_method": false, "net_moment_μB_per_formula_unit": 0.72, "formation_energy_with_spin_orbit_eV_per_atom": -0.733, "band_gap_with_spin_orbit_eV": 0.0, "states_at_fermi_level_with_spin_orbit_per_eV_per_atom": 0.46, "dimensions_of_bonding": 3, "is_polar": false, "nearest_neighbours_Å": {"Ca–Pd": 3.05, "Ca–Bi": 3.25}, "neighbours": {"Ca1": "4 Bi at 3.41 Å, 1 Pd at 3.41 Å and 6 Ca (2 at 3.72 and 4 at 3.74 Å)", "Ca2": "2 Pd at 3.05 Å, 2 Bi at 3.25 Å and 8 Ca (2 at 3.53, 2 at 3.72 and 4 at 3.74 Å)", "Pd": "9 Ca (6 at 3.05 and 3 at 3.41 Å) [tricapped trigonal prism]", "Bi": "9 Ca (3 at 3.25 and 6 at 3.41 Å)"}, "lowest_mixture_of_other_formulas": [{"formula": "Ca5Bi3", "space_group": "Pnma", "share_of_atoms": 0.444, "formation_energy_eV_per_atom": -1.048, "structure_is_from": "the Materials Project"}, {"formula": "Ca5Pd2", "space_group": "C2/c", "share_of_atoms": 0.389, "formation_energy_eV_per_atom": -0.458, "structure_is_from": "the Materials Project"}, {"formula": "Ca2Bi", "space_group": "I4/mmm", "share_of_atoms": 0.167, "formation_energy_eV_per_atom": -0.938, "structure_is_from": "the Materials Project"}], "energy_above_that_mixture_meV_per_atom": 52}, "notes_on_the_results": {"notes": ["The values with spin–orbit coupling rest on a further run, with no atom moved and the spins started along c. All the others leave it out. In our tests on six compounds, our DFT code and VASP differed by 0.01 eV per atom on average in the coupling's effect on the formation energy. The coupling's change in the states at the Fermi level is only rough, above all near a band's edge, since its tetrahedra aren't corrected for the bands' curvature.", "The magnetic order is undecided, since a rougher run with opposed spins, which are slight within the atomic spheres, ended near or below parallel spins and wasn't followed up. DFT often gives a metal weak moments that the real one lacks, so this one's may not be real."]}, "run_times": {"relaxation_and_ground_state": ["The learned potential PET-MAD, first guess at the structure, which DFT may not use (9 atoms): 12 s on 4 vCPUs (AMD EPYC).", "Our DFT code, r²SCAN+rVV10 single point, 5 runs (9 atoms): from 12 s (45 k-points, spin-polarised) to 31 s (200 k-points, spin-polarised, light settings) on 4 vCPUs (AMD EPYC), summing to 1.9 min.", "Our DFT code, r²SCAN+rVV10 single point, 9 runs (spin-polarised): from 14 s (9 atoms, 288 k-points, light settings) to 2.4 min (18 atoms, 180 k-points, light settings) on 16 vCPUs (AMD EPYC), summing to 7.1 min.", "Our DFT code, r²SCAN+rVV10 relaxation (9 atoms, 200 k-points, spin-polarised, 5 steps): 23 s on 16 vCPUs (AMD EPYC).", "Our DFT code, r²SCAN+rVV10 single point with band energies (9 atoms, 396 k-points, bands at 98 k-points, spin-polarised): 40 s on 16 vCPUs (AMD EPYC).", "Our DFT code, r²SCAN+rVV10 single point with density of states (9 atoms, 112 k-points, 896-point k-mesh for the density of states, spin-polarised): 27 s on 16 vCPUs (AMD EPYC).", "Our DFT code, r²SCAN+rVV10+SOC single point with density of states (9 atoms, 112 k-points, 896-point k-mesh for the density of states): 56 s on 16 vCPUs (AMD EPYC).", "Together these used 2.7 vCPU-hours."]}}